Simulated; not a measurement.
{"formula": "LaRh12B6", "space_group": "R-3m", "property": "plasma frequency and Fermi velocity", "method": {"name": "r²SCAN", "program": "The DFT code and BoltzTraP2 26.3.1", "known_error": "In our tests on 28 metals, its plasma frequencies missed the measured ones by 13% in the median and were mostly too high, most of all in the magnets Fe and FeSn, at 1.7 and 2.6 times the measured."}, "notes": ["BoltzTraP2 interpolated the bands from 2045 irreducible k-points. The sums over the Fermi surface are at 300 K, without spin–orbit coupling. The plasma frequency is Drude's, unscreened. All electrons are taken to have one mean free path λ, which isn't calculated. Correlations that make electrons heavier are left out."], "structure": {"cell": {"a": 10.188, "c": 8.002}, "sites": [["La", "3a", 0, 0, 0], ["Rh", "18g", 0.3658, 0, 0.5], ["Rh", "18h", 0.0883, 0.9117, 0.3633], ["B", "18h", 0.1446, 0.8554, 0.6241]], "relaxed_in": "r²SCAN", "starting_structure": "a calculated one from the Alexandria database"}, "values": {"plasma_frequency_eV": 3.16, "rms_fermi_velocity_1e5_m_per_s": 2.61, "resistivity_times_mean_free_path_1e-16_ohm_m2": 14.0, "lowest_plasma_frequency_eV": 3.04, "highest_plasma_frequency_eV": 3.4, "resistivity_times_mean_free_path_along_best_axis_1e-16_ohm_m2": 13.9, "resistivity_times_mean_free_path_along_worst_axis_1e-16_ohm_m2": 14.1}, "ground_state": {"method": "r²SCAN", "program": "dft", "energy_above_hull_meV_per_atom": 19, "magnetic_order": "none"}, "notes_on_the_results": {"notes": ["The plasma frequency is 3.04 eV in the ab plane and 3.40 along c, with a root mean square of 3.16. On their own k-mesh, these sums have 0.71 states per eV and atom at the Fermi level.", "The resistivity times λ is 13.9 × 10⁻¹⁶ Ω m² in the ab plane and 14.1 along c, with a harmonic mean of 14.0."]}, "run_times": {"this_property": ["r²SCAN single point with band energies, 11 runs (19 atoms, 6×6×6 k-mesh): from 14 s (bands at 44 k-points) to 94 s (bands at 682 k-points) on 16 vCPUs (Intel Xeon), summing to 10 min.", "BoltzTraP2, band interpolation and Boltzmann transport, 5 runs (19 atoms, 12 bands): from 4 s (44 irreducible k-points) to 26 s (2,045 irreducible k-points) on 4 vCPUs (Intel Xeon), summing to 44 s.", "Together these used 2.8 vCPU-hours."]}}